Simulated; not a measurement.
{"material": "amorphous SiO₂/largely crystalline HfO₂ with an oxide layer of 50% La and 50% Ta", "family": "dipole layers between amorphous silica and largely crystalline hafnia", "design": {"dopant": "La", "codopant": "Ta", "share": 50}, "added_cations_1e14_per_cm2": {"La": 3.63, "Ta": 3.63}, "method": "Learned potentials made this structure. NEP89 quenched the two films, and PET-MAD relaxed them, and then, with every mass set to 25 u, melted the middle of the stack at 5000 K, held it at 3200 K for 4.5 ps, cooled it to 1400 K in 9 ps and then to 100 K, and relaxed it. r²SCAN at 500 eV (PAW, Γ point, dipole correction) then relaxed it for up to 12 steps, towards 0.12 eV/Å. Atoms tagged 0 stayed where the potentials put them, and those tagged 2 moved as one body. The undoped stacks' and crystalline oxides' values were calculated beforehand in the DFT code, with the same PAW files. A threshold shift is the vacuum step of a blank, which is the same stack with a layer of HfO₂, less this stack's.", "check_against_measurements": "This method missed its check: for six elements, differences between mean shifts were 0.32 V off, where 0.25 was allowed and predicting no change gives 0.44. That supports a large change's direction, and not its size. The other quantities are unchecked.", "limits": "There is no silicon channel, gate metal or fixed charge, and the layer was put at the interface by hand. The potentials have no explicit long-range electrostatics. PET-MAD's energies favour large dipoles more than r²SCAN's do, so it probably exaggerates differences between layers. The slab's free faces can set its gap. The melt's height is fixed by an assumed volume for each oxide, which the added thickness mostly repeats.", "note": "This is one small glass. Its step scatters from glass to glass by 0.6 to 1.2 V, depending on the layer, so only the mean of many is a prediction. A state's shares are as the DFT code divides it among the atoms, and another division would give other shares.", "zero_of_the_shifts": "The blank only adds HfO₂ to HfO₂, which should shift nothing, yet its vacuum step lies 0.26 ± 0.05 V from that of the stack with no layer, for an unknown cause. So the zero of these shifts is unsure by about that much, and those from the blank were mostly more negative than the measured ones.", "threshold_shift_of_all_cells_V": {"mean": -0.384, "standard_error": 0.066, "cells": 128, "mean_from_the_stack_with_no_layer": -0.119}, "r2SCAN": {"vacuum_step_hafnia_less_silica_eV": -1.119, "slab_gap_eV": 3.872, "highest_filled_state_shares": {"O": 0.95, "Si": 0.0, "Hf": 0.05, "La": 0.0, "Ta": 0.0}, "lowest_empty_state_shares": {"O": 0.39, "Si": 0.01, "Hf": 0.01, "La": 0.06, "Ta": 0.53}, "threshold_shift_V": -0.22, "largest_force_left_eV_per_angstrom": 0.116, "dopants": {"La": {"effective_coordination_number": 4.84, "oxygen_bond_angstrom": 2.405, "share_of_its_oxygens_on_Si": 0.61, "share_of_its_oxygens_on_Hf": 0.11}, "Ta": {"effective_coordination_number": 4.73, "oxygen_bond_angstrom": 1.923, "share_of_its_oxygens_on_Si": 0.24, "share_of_its_oxygens_on_Hf": 0.41}}, "Si_O_Si_bridges": 41, "oxygens_on_one_Si": 14, "O_O_bonds": 0}, "structure_from_the_learned_potentials": {"cell_angstrom": [10.5, 10.5, 30.0], "elements": "O Si O O O O Si O O O Si O O O Si O O Si O Si O Si O O O Si O Si Si O Si Si O O O O Si O O O O O Si O O O O O Si Si Si Si O O O O O O O O Si O O Si Si Si O O Si O Si O Hf O O O Hf Hf Hf O O O Hf Hf O O O Hf Hf O O Hf O O O O Hf O O Hf Hf Hf O O O O O O Hf O Hf O O O O O Hf O Hf Hf O Hf O Hf O O O O O O Hf O Hf O O O O O Hf Hf O O O O La O La O O O Ta O Ta La O O O O O O Ta O O O O Ta La O", "tags": "101011110110010110111010100010111101110000100001001010100100000101101100222222211122122112121111122112221122211121212121212121212211221212111211111111111111111111111111", "positions_angstrom": [[7.255, 2.264, 11.148], [9.276, 6.598, 8.885], [2.6, 8.69, 12.219], [2.996, 5.014, 5.168], [6.07, 10.33, 10.704], [7.733, 7.853, 11.919], [10.151, 4.468, 12.711], [1.25, 10.304, 13.362], [1.563, 6.036, 6.899], [8.686, 6.199, 10.29], [1.199, 9.49, 11.917], [9.256, 2.443, 7.452], [2.486, 1.594, 8.892], [8.433, 10.053, 13.148], [8.118, 1.306, 7.341], [10.288, 8.71, 11.773], [5.267, 5.206, 9.962], [5.619, 5.34, 8.439], [3.663, 0.991, 11.167], [2.802, 0.403, 9.912], [4.122, 3.69, 11.782], [3.418, 9.474, 7.422], [7.028, 9.926, 15.317], [8.483, 7.932, 8.366], [9.152, 0.272, 18.86], [4.455, 5.193, 5.871], [5.246, 6.572, 5.508], [1.819, 4.564, 6.235], [8.574, 9.777, 14.736], [4.248, 5.209, 7.529], [3.149, 2.381, 11.904], [1.283, 3.945, 10.206], [8.991, 3.301, 12.776], [2.595, 4.908, 10.083], [0.328, 7.123, 8.831], [4.114, 6.456, 11.805], [8.741, 9.23, 11.808], [1.743, 2.671, 11.136], [0.644, 3.569, 8.74], [4.739, 2.2, 7.585], [10.146, 8.079, 6.457], [4.772, 8.794, 6.846], [8.216, 6.24, 11.82], [6.522, 4.073, 7.92], [7.016, 1.912, 6.307], [3.622, 9.763, 9.025], [6.17, 6.789, 7.967], [8.575, 10.331, 10.628], [5.922, 2.996, 6.829], [5.887, 7.631, 6.593], [7.26, 0.832, 10.329], [8.675, 8.676, 6.941], [2.994, 2.139, 13.475], [8.685, 10.321, 6.99], [1.437, 10.278, 10.521], [0.257, 4.085, 6.132], [2.465, 3.141, 6.756], [9.404, 5.934, 12.889], [2.119, 8.528, 7.275], [7.323, 1.287, 8.756], [10.026, 3.853, 7.586], [3.101, 0.407, 6.689], [5.366, 3.873, 5.569], [3.977, 5.124, 10.966], [0.922, 7.451, 7.338], [7.397, 3.358, 12.366], [6.427, 3.007, 13.578], [9.201, 5.213, 7.986], [9.154, 4.29, 17.305], [7.168, 4.999, 11.992], [3.167, 1.871, 7.437], [7.318, 8.254, 6.103], [9.676, 2.444, 23.302], [8.322, 9.448, 24.763], [3.071, 5.944, 24.773], [8.321, 5.944, 24.764], [9.689, 5.943, 23.296], [7.02, 4.192, 24.402], [9.689, 9.446, 23.294], [7.836, 3.557, 16.777], [4.109, 5.809, 21.016], [6.715, 1.22, 19.331], [1.774, 7.694, 24.403], [7.026, 7.695, 24.394], [1.124, 4.28, 19.162], [8.263, 0.708, 22.813], [5.872, 2.446, 24.831], [0.142, 7.396, 16.061], [8.005, 7.783, 20.682], [3.013, 4.187, 22.822], [9.367, 0.55, 15.38], [1.767, 0.696, 24.41], [1.795, 6.294, 16.953], [4.088, 9.444, 21.21], [6.87, 9.541, 20.848], [9.421, 5.897, 21.152], [5.336, 9.413, 19.503], [0.619, 2.444, 24.832], [5.542, 4.192, 23.018], [5.094, 2.417, 19.403], [2.566, 4.138, 20.761], [4.437, 5.945, 23.3], [0.293, 4.192, 23.02], [5.881, 5.95, 24.822], [1.675, 2.418, 21.07], [5.564, 9.64, 17.5], [3.026, 7.697, 22.818], [5.541, 0.698, 23.018], [4.425, 2.446, 23.309], [4.316, 2.513, 21.182], [2.659, 0.719, 20.718], [4.093, 7.775, 19.278], [5.882, 9.443, 24.824], [4.699, 9.306, 13.787], [5.552, 7.696, 23.006], [9.437, 9.458, 21.128], [7.02, 0.697, 24.401], [6.27, 4.071, 19.572], [4.436, 9.446, 23.302], [0.146, 9.37, 19.106], [3.063, 2.447, 24.791], [2.699, 7.735, 20.72], [8.264, 4.186, 22.814], [8.026, 4.339, 20.685], [0.63, 5.948, 24.827], [8.87, 2.496, 21.04], [3.07, 9.448, 24.774], [0.336, 8.948, 17.187], [0.293, 0.699, 23.019], [3.012, 0.708, 22.823], [5.443, 6.102, 19.502], [4.732, 5.677, 17.645], [1.768, 4.192, 24.409], [8.313, 2.446, 24.782], [1.575, 5.924, 21.042], [0.304, 7.695, 23.01], [9.0, 4.684, 18.919], [8.276, 7.697, 22.809], [8.228, 0.604, 20.624], [0.164, 6.041, 19.535], [1.578, 9.564, 20.659], [0.629, 9.442, 24.825], [9.368, 7.692, 19.206], [10.298, 3.037, 17.228], [7.867, 1.292, 17.048], [0.174, 4.612, 11.163], [5.0, 8.575, 11.571], [0.712, 4.039, 13.807], [3.968, 8.267, 15.898], [1.623, 7.775, 14.733], [1.575, 2.704, 18.053], [9.696, 5.683, 16.7], [3.546, 6.481, 16.433], [0.86, 1.928, 14.644], [5.418, 1.415, 16.146], [3.343, 3.331, 18.867], [6.911, 6.044, 21.001], [4.092, 0.62, 19.262], [9.182, 8.329, 15.033], [3.814, 5.421, 14.99], [2.778, 9.144, 14.226], [6.597, 7.713, 19.17], [1.411, 0.988, 18.768], [1.359, 7.609, 19.224], [2.337, 2.653, 16.379], [5.133, 10.087, 15.776], [4.599, 3.267, 14.805], [3.122, 0.082, 15.389]]}, "structure_after_r2SCAN": {"cell_angstrom": [10.5, 10.5, 30.0], "elements": "O Si O O O O Si O O O Si O O O Si O O Si O Si O Si O O O Si O Si Si O Si Si O O O O Si O O O O O Si O O O O O Si Si Si Si O O O O O O O O Si O O Si Si Si O O Si O Si O Hf O O O Hf Hf Hf O O O Hf Hf O O O Hf Hf O O Hf O O O O Hf O O Hf Hf Hf O O O O O O Hf O Hf O O O O O Hf O Hf Hf O Hf O Hf O O O O O O Hf O Hf O O O O O Hf Hf O O O O La O La O O O Ta O Ta La O O O O O O Ta O O O O Ta La O", "tags": "101011110110010110111010100010111101110000100001001010100100000101101100222222211122122112121111122112221122211121212121212121212211221212111211111111111111111111111111", "positions_angstrom": [[7.188, 2.255, 11.121], [9.276, 6.598, 8.885], [2.331, 8.631, 12.289], [2.996, 5.014, 5.168], [5.949, 10.347, 10.672], [7.581, 7.824, 11.908], [10.144, 4.544, 12.651], [1.035, 10.462, 13.195], [1.563, 6.036, 6.899], [8.639, 6.217, 10.275], [1.015, 9.509, 11.853], [9.256, 2.443, 7.452], [2.486, 1.594, 8.892], [8.046, 10.02, 13.182], [8.118, 1.306, 7.341], [10.091, 8.741, 11.807], [5.268, 5.196, 9.96], [5.619, 5.34, 8.439], [3.543, 0.962, 11.207], [2.752, 0.381, 9.898], [4.104, 3.682, 11.786], [3.418, 9.474, 7.422], [6.588, 10.089, 15.444], [8.483, 7.932, 8.366], [8.306, 0.497, 18.932], [4.455, 5.193, 5.871], [5.246, 6.572, 5.508], [1.819, 4.564, 6.235], [8.118, 9.898, 14.813], [4.248, 5.209, 7.529], [3.082, 2.386, 11.934], [1.284, 3.984, 10.194], [9.039, 3.311, 12.634], [2.623, 4.902, 10.05], [0.328, 7.123, 8.831], [4.107, 6.454, 11.815], [8.538, 9.233, 11.869], [1.697, 2.708, 11.141], [0.644, 3.569, 8.74], [4.739, 2.2, 7.585], [10.146, 8.079, 6.457], [4.772, 8.794, 6.846], [8.129, 6.243, 11.79], [6.522, 4.073, 7.92], [7.016, 1.912, 6.307], [3.622, 9.763, 9.025], [6.17, 6.789, 7.967], [8.452, 10.328, 10.677], [5.922, 2.996, 6.829], [5.887, 7.631, 6.593], [7.169, 0.822, 10.318], [8.675, 8.676, 6.941], [2.945, 2.218, 13.513], [8.685, 10.321, 6.99], [1.369, 10.209, 10.431], [0.257, 4.085, 6.132], [2.465, 3.141, 6.756], [9.32, 5.96, 12.857], [2.119, 8.528, 7.275], [7.323, 1.287, 8.756], [10.026, 3.853, 7.586], [3.101, 0.407, 6.689], [5.366, 3.873, 5.569], [3.98, 5.128, 10.957], [0.922, 7.451, 7.338], [7.428, 3.343, 12.31], [6.545, 2.987, 13.585], [9.201, 5.213, 7.986], [8.344, 4.572, 17.451], [7.126, 4.965, 11.951], [3.167, 1.871, 7.437], [7.318, 8.254, 6.103], [8.69, 2.685, 23.397], [7.335, 9.688, 24.858], [2.084, 6.184, 24.868], [7.334, 6.184, 24.859], [8.703, 6.183, 23.391], [6.033, 4.432, 24.497], [8.702, 9.686, 23.389], [7.081, 3.945, 16.689], [3.152, 6.048, 21.108], [5.905, 1.581, 19.352], [0.788, 7.934, 24.498], [6.04, 7.935, 24.489], [0.242, 4.545, 19.232], [7.276, 0.948, 22.908], [4.885, 2.686, 24.926], [-0.37, 7.618, 16.246], [7.094, 8.054, 20.768], [2.026, 4.427, 22.917], [8.92, 0.702, 15.376], [0.78, 0.936, 24.505], [1.291, 6.433, 16.852], [3.168, 9.655, 21.283], [5.948, 9.83, 20.869], [8.464, 6.14, 21.251], [4.422, 9.614, 19.542], [-0.368, 2.685, 24.927], [4.555, 4.432, 23.113], [4.198, 2.644, 19.506], [1.628, 4.383, 20.847], [3.45, 6.185, 23.395], [-0.693, 4.432, 23.114], [4.895, 6.19, 24.917], [0.762, 2.64, 21.09], [4.774, 9.919, 17.545], [2.039, 7.937, 22.913], [4.554, 0.939, 23.113], [3.438, 2.686, 23.404], [3.39, 2.711, 21.279], [1.759, 0.914, 20.801], [3.198, 7.973, 19.338], [4.896, 9.683, 24.919], [4.351, 9.525, 13.837], [4.565, 7.936, 23.101], [8.496, 9.713, 21.233], [6.033, 0.937, 24.496], [5.321, 4.309, 19.777], [3.45, 9.686, 23.397], [-0.705, 9.589, 19.206], [2.076, 2.688, 24.886], [1.779, 7.912, 20.785], [7.277, 4.426, 22.909], [7.079, 4.578, 20.815], [-0.357, 6.188, 24.922], [7.974, 2.745, 21.171], [2.084, 9.688, 24.869], [-0.336, 9.214, 17.301], [-0.694, 0.939, 23.114], [2.025, 0.948, 22.918], [4.557, 6.333, 19.632], [4.137, 5.836, 17.716], [0.782, 4.432, 24.504], [7.327, 2.686, 24.877], [0.611, 6.155, 21.155], [-0.683, 7.935, 23.104], [8.024, 4.897, 19.046], [7.29, 7.937, 22.904], [7.328, 0.875, 20.667], [-0.789, 6.256, 19.618], [0.672, 9.728, 20.768], [-0.358, 9.682, 24.92], [8.475, 7.957, 19.31], [9.364, 3.226, 17.478], [7.361, 1.584, 17.021], [0.208, 4.733, 11.124], [4.857, 8.671, 11.725], [0.662, 4.124, 13.78], [3.52, 8.302, 15.769], [1.017, 8.094, 14.814], [0.676, 2.864, 18.234], [9.119, 5.963, 17.092], [3.053, 6.552, 16.385], [0.626, 1.974, 14.556], [4.963, 1.648, 16.01], [2.447, 3.558, 18.964], [5.979, 6.316, 21.121], [3.225, 0.841, 19.35], [8.657, 8.419, 15.144], [3.43, 5.462, 14.985], [2.382, 9.209, 14.254], [5.704, 7.943, 19.258], [0.517, 1.127, 18.939], [0.48, 7.759, 19.249], [1.409, 2.686, 16.586], [4.643, 10.318, 15.768], [4.658, 3.552, 14.589], [2.635, 0.193, 15.398]]}, "run_times": ["melt and quench of 2 cells with the learned potential PET-MAD, 64 runs (168 atoms): 2,310 to 6,753 s each on 4 vCPUs (AMD EPYC, Intel Xeon).", "r²SCAN relaxation, 128 runs (168 atoms): 128 to 709 s each on 16 vCPUs (AMD EPYC, Intel Xeon).", "HSE06 single point, 4 runs (168 atoms): 451 to 754 s each on 16 vCPUs (AMD EPYC)."]}